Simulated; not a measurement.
{"step": "AlBrI2* → AlBrI* + I*", "face": "D0₂₃-ZrAl₃(110)", "about": "Part of a network of reactions for the thermal atomic layer deposition of ZrAl3 on itself. The slab was cut from the crystal at rev-vdW-DF2's lattice (a = 4.007, c = 17.296 Å), and is 8.6 Å thick, with its lowest 57% of atoms held and Al outermost. In rev-vdW-DF2 it had the lowest surface energy of 26 endings of 5 low-index faces that aren't polar, each in its smallest cell, at chemical potentials midway between those of the film's equilibria with its two neighbouring solids. In rev-vdW-DF2's tests of this slab with Cl, CO and an adatom, a finer k-mesh than the energies' moved an energy of adsorption by up to 0.03 eV (1.9%), a wider cell (where the site was the same) by 0.01 eV (0.7%), and more held layers by 0.05 eV (3.6%), where the percentages are of those energies' mean size. The film is taken to be this form of the crystal, though it may grow in another, or be amorphous.", "method": "Plane-wave PAW DFT in our DFT code. rev-vdW-DF2 made the structures and vibrations, from starts that learned potentials proposed, and r²SCAN+rVV10, optB88-vdW and RPBE are single points on those structures. optB88-vdW is close kin to rev-vdW-DF2, so their agreement shows little, and RPBE has no dispersion, so it binds large fragments too weakly. A star marks what is adsorbed. Each fragment is alone in its cell on a clean face, where a film that grows is crowded and rough. Energies are electronic, with no zero-point energy unless they say so. The slab is Al66Zr18, with its lowest 48 atoms held, in a cell of 1.47 nm² by 25 Å, with a dipole correction. Its k-mesh is 2×2 shifted for structures and 3×3 shifted for energies, which are extrapolated from a Gaussian smearing of 0.2 eV. Each energy had a search for lower electronic states. rev-vdW-DF2's also tested for a magnet, and the other methods have spin only where it found one. Wavenumbers are with the slab held still, so by the reduced mass the stretch of a bond to one of its atoms is too low, by up to about half where that atom is much the lighter. Reactants and products are each at their lowest found, and apart, from runs that aren't among those timed here. Free molecules and solids were relaxed in rev-vdW-DF2 too, in cells and meshes of their own, and each method has one cutoff for them and the slab. Atoms count as bonded within 1.22 times the sum of their covalent radii plus 0.1 Å, and hollows of different stacking aren't told apart.", "search": "The learned potential PET-MAD began 18 scans and 40 guesses with the bonds half made, and refined the lowest, which it also tried at 24 other places. Another learned potential climbed from 32 copies of the lowest tops. DFT tried 2 of the lowest paths, and a lower one may exist. Moves between sites and conformers are taken to be faster than the step. One calculator jumped between all these structures, which is the likely cause of any warning on its trajectory's energy.", "known_errors": ["Against 15 barriers of small molecules on Ru, Rh, Ir and NiAl, derived from measurements (three are those of functionals that match molecular beams, one of them RPBE), the mean absolute error was 0.41 eV (46% of the mean size) in rev-vdW-DF2, 0.50 (55%) in r²SCAN+rVV10, 0.35 (39%) in optB88-vdW and 0.16 (18%) in RPBE. On average rev-vdW-DF2 put the 7 from the gas 0.56 eV (77%) too low, the 5 splittings on the surface 0.29 eV (31%) too low and the 3 recombinations 0.28 eV (22%) too high. In rev-vdW-DF2, 29 differences between them of over 0.2 eV (0.87 on average) were 58% off, and 86% had the right sign. So rev-vdW-DF2 missed our pass mark (0.2 eV and 25%, with differences under 50% off and 85% right in sign). RPBE met it. Trends between faces are barely tested. No measured case had a halogen, a precursor or a large ligand, or was on Mo or a silicide.", "In all 26 whole reactions that were checked against tabulated enthalpies (of metal halides, carbonyls and RuO₄), all four methods put the way from the gaseous precursor to the film too far uphill, by a mean 1.6 to 1.9 eV a molecule (47% to 57% of the mean size). Their spread doesn't show this error, and how it's shared among the steps is unknown.", "A random 162 steps were searched again on PET-MAD alone, about three times as hard and from another seed. In rev-vdW-DF2 its top was over 0.1 eV lower (about 14% of a typical barrier) in 24, and that much higher in 11. Only 10 of the lower ones were converged saddles that lead to the products, and those were at most 0.5 eV lower.", "As a test of the program alone, VASP made r²SCAN+rVV10 single points on the same structures for 1099 steps of smaller fragments without spin. Its barriers differed from our DFT code's by a mean 0.004 eV (0.6% of their mean size), and by at most 0.03."], "outcome": "The top is a saddle that was converged on DFT's forces, with a negative curvature along its mode. DFT relaxations from its two sides gave the structures before and after it. Those could stop at 0.05 eV/Å, so either may be a shelf and no true minimum. The saddle's mode hardly changes the reacting Al–I distance, so it's mainly another motion, such as a turn, a slide or an approach to the slab.", "top_above_the_reactants_eV": {"rev-vdW-DF2": 0.01, "r²SCAN+rVV10": 0.03, "optB88-vdW": 0.02, "RPBE": 0.01, "range": "0.02 eV, of values near zero (0.02 eV without RPBE)"}, "top_above_the_free_molecule_eV": {"rev-vdW-DF2": -2.56, "r²SCAN+rVV10": -2.63, "optB88-vdW": -2.5, "RPBE": -1.55, "range": "1.08 eV, 47% of their mean size (0.13 eV without RPBE)", "signs": "agree"}, "reaction_energy_eV": {"rev-vdW-DF2": -0.17, "r²SCAN+rVV10": -0.17, "optB88-vdW": -0.17, "RPBE": -0.28, "range": "0.11 eV, 56% of their mean size (0.00 eV without RPBE)", "signs": "agree"}, "rates": {"about": "By transition-state theory, at kT/h over the highest in free energy of the top and the two sides, with no tunnelling, diffusion or count of equivalent paths. Where two fragments meet, a constant is per site, and is to be multiplied by both coverages. The adsorbate's atoms vibrate harmonically on a rigid slab, with imaginary modes and those under 50 cm⁻¹ raised to that, which understates the entropy of what is loosely bound.", "°C": [200, 300, 400], "forward": {"rev-vdW-DF2_zero_point_change_to_the_top_eV": 0.0, "rev-vdW-DF2_prefactor_over_the_top_at_300_°C_per_s": "1.6e+12", "log10_rate_constant_per_s": {"rev-vdW-DF2": [12.1, 12.1, 12.1], "r²SCAN+rVV10": [11.9, 12.0, 12.0], "optB88-vdW": [12.1, 12.1, 12.1], "RPBE": [12.1, 12.1, 12.2], "range": [0.2, 0.1, 0.2], "range_without_RPBE": [0.2, 0.1, 0.1]}}, "backward": {"rev-vdW-DF2_zero_point_change_to_the_top_eV": 0.0, "rev-vdW-DF2_prefactor_over_the_top_at_300_°C_per_s": "9.7e+11", "log10_rate_constant_per_s": {"rev-vdW-DF2": [10.1, 10.4, 10.6], "r²SCAN+rVV10": [9.9, 10.3, 10.5], "optB88-vdW": [10.0, 10.4, 10.6], "RPBE": [8.9, 9.4, 9.8], "range": [1.2, 1.0, 0.8], "range_without_RPBE": [0.2, 0.1, 0.1]}}, "from_the_gas": {"about": "Of an ideal gas that is trapped at every collision, and then either leaves or takes this step, on 15 sites a nm².", "collisions_per_site_and_s_at_10_Pa": [4300.0, 3900.0, 3600.0], "log10_chance_per_collision": {"rev-vdW-DF2": [0.0, 0.0, 0.0], "r²SCAN+rVV10": [0.0, 0.0, 0.0], "optB88-vdW": [0.0, 0.0, 0.0], "RPBE": [0.0, 0.0, 0.0], "range": [0.0, 0.0, 0.0], "range_without_RPBE": [0.0, 0.0, 0.0]}}}, "in_rev-vdW-DF2": {"apart": {"AlBrI2*": "Al to 4 Al and 1 Zr; Br to 1 Al; I to 1 Al (×2)", "AlBrI*": "Al to 4 Al and 1 Zr; Br to 1 Al; I to 1 Al", "I*": "I to 2 Al"}, "along_the_path": {"before": {"eV_against_the_top_on_the_structures_mesh": -0.02, "parting_Al1–I3_Å": 2.75, "bonded": "Al to 4 Al and 1 Zr; Br to 1 Al; I to 1 Al (×2)"}, "top": {"eV_against_the_top_on_the_structures_mesh": 0.0, "parting_Al1–I3_Å": 2.85, "bonded": "Al to 4 Al and 1 Zr; Br to 1 Al; I to 1 Al"}, "after": {"eV_against_the_top_on_the_structures_mesh": -0.2, "parting_Al1–I3_Å": 3.91, "bonded": "Al to 4 Al and 1 Zr; Br to 1 Al; I to 2 Al; I to 1 Al"}}, "at_the_top": {"bonds_to_the_slab_Å": {"Al1–Zr(s)": [2.79], "Al1–Al(s)": [2.89, 2.9, 3.08, 3.1], "Br2–Al(s)": [2.58], "I3–Al(s)": [2.79]}, "own_bonds_Å": {"Al1–Br2": 2.54, "Al1–I3": 2.85, "Al1–I4": 2.64}, "bader_charge_e": -1.19, "bader_charges_e": {"Al1": 0.97, "Br2": -0.8, "I3": -0.69, "I4": -0.67}, "work_function_eV": {"clean": 4.21, "with_it": 4.49}, "d_band_centre_of_the_bonded_atoms_when_clean_eV": 1.24, "largest_move_of_a_slab_atom_Å": 0.1, "wavenumbers_cm-1": "11i 28 30 49 61 81 84 96 110 183 243 310", "structure_Å": "Al1 0.00 0.00 1.32; Br2 -0.18 -2.24 2.51; I3 2.49 0.44 2.63; I4 -1.67 1.48 2.73; Zr(s) 0.01 -0.05 -1.47; Al(s) 2.52 -0.54 0.01; Al(s) 0.52 -2.56 0.05; Al(s) -2.62 0.50 -0.27; Al(s) -0.58 2.56 -0.29"}}, "notes": ["No barrier was sought between the gas and its adsorbed state."], "run_times": ["a search for a fragment's poses with the learned potential PET-MAD (88 atoms): 385 s on 16 vCPUs (AMD EPYC).", "a search for a step's saddles with the learned potential PET-MAD (88 atoms): 645 s on 16 vCPUs (Intel Xeon).", "rev-vdW-DF2 search for a saddle and its ends in our DFT code, with the learned potential PET-MAD choosing the steps (88 atoms): 408 s on 16 vCPUs (Intel Xeon).", "rev-vdW-DF2 relaxation of a slab in our DFT code (84 atoms): 34 s on 16 vCPUs (Intel Xeon).", "rev-vdW-DF2 single point on a slab in our DFT code, with a search for lower electronic states, 3 runs (84 to 88 atoms): 63 to 272 s each on 16 vCPUs (AMD EPYC, Intel Xeon).", "r²SCAN+rVV10 single point on a slab in our DFT code, with a search for lower electronic states, 2 runs (84 to 88 atoms): 99 to 158 s each on 16 vCPUs (AMD EPYC, Intel Xeon).", "optB88-vdW single point on a slab in our DFT code, with a search for lower electronic states, 2 runs (84 to 88 atoms): 51 to 56 s each on 16 vCPUs (AMD EPYC).", "RPBE single point on a slab in our DFT code, with a search for lower electronic states, 2 runs (84 to 88 atoms): 22 to 31 s each on 16 vCPUs (AMD EPYC).", "searches for saddles and their ends with a learned potential, and not DFT (88 atoms): 21 s on one shared H100.", "rev-vdW-DF2 force constants of an adsorbate by finite differences in our DFT code (88 atoms): 267 s on 16 vCPUs (AMD EPYC)."]}